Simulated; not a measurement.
{"material": "amorphous B₀.₆Y₀.₄O₀.₉₁N₀.₃₉ on 4H-SiC", "family": "amorphous insulators on GaN and silicon carbide", "design": {"channel": "4H-SiC", "host": "B", "guest": "Y", "share": 0.4, "nitrogen": 0.3}, "what": "one periodic stack of amorphous B₀.₆Y₀.₄O₀.₉₁N₀.₃₉ and 4H-SiC(0001), with two interfaces", "formula": "Y20B30C120H24N22O54Si120", "method": "Quenched from the melt with the learned potential PET-MAD, and partly relaxed in r²SCAN with the channel's inner planes held. The barriers use this stack's line-up, HSE06 edges for the channel, and dielectric-dependent PBE0 edges for the vibrating glass. The channel is two mirrored halves, whose backs are capped with hydrogen and face each other across a gap.", "check_against_measurements": {"summary": "Barriers for holes were compared with 18 photoemission values from three groups, mostly of simple oxides on GaN. A change of insulator within one group's values was 0.63 eV off, against 1.03 eV for predicting no change, but among the metal oxides alone it was hardly better than predicting no change. Barriers for electrons failed the same check (1.6 eV off, no better than no change), and oxynitrides, the interface's own dipole and the other properties are unchecked.", "properties": {"barrier for holes": {"bar": "missed, with an error in a change of 0.63 eV, where 0.5 was allowed and predicting no change gives 1.03", "least_change_taken_as_resolved": "0.65 eV"}}, "failed": {"barrier for electrons": "an error in a change of 1.63 eV, against a bar of 0.50 and 1.60 for predicting no change"}}, "known_limit": "Against 12 measured cases on GaN and SiC, ten of this method's conduction edges were within about 0.8 eV, as often high as low. MgO's was about 3 eV too low, and that of an oxide of Al and Ti 1.5 eV too high. So a change in the barrier for electrons between insulators was no better than predicting none.", "caveats": ["By our own rule, a cell is partly crystallised if its cations' strongest Bragg peak is over half a perfect crystal's. Glassy ones have 0.15 to 0.4 of it, and some lie between.", "The hybrid's gaps of these glasses can miss those of real films by about 2 eV either way. Silica's is 9.9 eV against a measured 8.9 (Afanas'ev and Stesmans, 2000), and MgO's barriers on GaN are 2.3 eV for holes and 0.1 for electrons, against a measured 1.2 and 2.8 (Supardan and colleagues, 2019)."], "quench_ps": 13.8, "partly_crystallised": false, "strongest_bragg_peak_of_the_cations": 0.166, "barriers_ev": {"electrons": 1.219, "holes": 1.252}, "r2scan_gap_at_one_k_point_ev": 2.93, "largest_force_left_ev_angstrom": 0.095, "structure_from_learned_potential": {"lattice_angstrom": [[9.228, 5.328, 0.0], [-9.228, 5.328, 0.0], [0.0, 0.0, 46.001]], "sites_fractional": [["Si", 0.9999, 0.5005, 0.5976], ["Si", 0.1706, 0.849, 0.5951], ["Si", 0.9949, 0.003, 0.5951], ["Si", 0.1737, 0.3369, 0.596], ["Si", 0.3388, 0.6814, 0.599], ["Si", 0.3289, 0.1711, 0.5958], ["Si", 0.5076, 0.5121, 0.5984], ["Si", 0.6736, 0.8415, 0.5938], ["Si", 0.5028, 0.006, 0.5927], ["Si", 0.6629, 0.3344, 0.598], ["Si", 0.8371, 0.6692, 0.5952], ["Si", 0.8401, 0.1793, 0.5962], ["C", 0.1674, 0.6751, 0.5849], ["C", 0.3368, 0.0089, 0.5812], ["C", 0.1639, 0.168, 0.5814], ["C", 0.3379, 0.5108, 0.5846], ["C", 0.5034, 0.8383, 0.5818], ["C", 0.4988, 0.3392, 0.5839], ["C", 0.6711, 0.6729, 0.5818], ["C", 0.8348, 0.0103, 0.5814], ["C", 0.6703, 0.1735, 0.5826], ["C", 0.8324, 0.4986, 0.5828], ["C", 0.0018, 0.8396, 0.5818], ["C", 0.0072, 0.3399, 0.5823], ["Si", 0.1665, 0.6677, 0.542], ["Si", 0.3335, 0.0017, 0.5404], ["Si", 0.1659, 0.1667, 0.5408], ["Si", 0.3344, 0.5026, 0.5422], ["Si", 0.5002, 0.8331, 0.5407], ["Si", 0.5, 0.3349, 0.5419], ["Si", 0.6669, 0.6669, 0.541], ["Si", 0.8338, 0.0023, 0.5405], ["Si", 0.6679, 0.1685, 0.541], ["Si", 0.8327, 0.499, 0.5416], ["Si", 0.0003, 0.8343, 0.5408], ["Si", 0.0014, 0.3344, 0.5412], ["C", 0.1667, 0.5, 0.5274], ["C", 0.3333, 0.8333, 0.5274], ["C", 0.1667, 1.0, 0.5274], ["C", 0.3333, 0.3333, 0.5274], ["C", 0.5, 0.6667, 0.5274], ["C", 0.5, 0.1667, 0.5274], ["C", 0.6667, 0.5, 0.5274], ["C", 0.8333, 0.8333, 0.5274], ["C", 0.6667, 1.0, 0.5274], ["C", 0.8333, 0.3333, 0.5274], ["C", 0.0, 0.6667, 0.5274], ["C", 0.0, 0.1667, 0.5274], ["Si", 0.1667, 0.5, 0.4863], ["Si", 0.3333, 0.8333, 0.4863], ["Si", 0.1667, 1.0, 0.4863], ["Si", 0.3333, 0.3333, 0.4863], ["Si", 0.5, 0.6667, 0.4863], ["Si", 0.5, 0.1667, 0.4863], ["Si", 0.6667, 0.5, 0.4863], ["Si", 0.8333, 0.8333, 0.4863], ["Si", 0.6667, 1.0, 0.4863], ["Si", 0.8333, 0.3333, 0.4863], ["Si", 0.0, 0.6667, 0.4863], ["Si", 0.0, 0.1667, 0.4863], ["C", 0.1667, 0.6667, 0.4725], ["C", 0.3333, 0.0, 0.4725], ["C", 0.1667, 0.1667, 0.4725], ["C", 0.3333, 0.5, 0.4725], ["C", 0.5, 0.8333, 0.4725], ["C", 0.5, 0.3333, 0.4725], ["C", 0.6667, 0.6667, 0.4725], ["C", 0.8333, 0.0, 0.4725], ["C", 0.6667, 0.1667, 0.4725], ["C", 0.8333, 0.5, 0.4725], ["C", 0.0, 0.8333, 0.4725], ["C", 0.0, 0.3333, 0.4725], ["Si", 0.1667, 0.6667, 0.4315], ["Si", 0.3333, 0.0, 0.4315], ["Si", 0.1667, 0.1667, 0.4315], ["Si", 0.3333, 0.5, 0.4315], ["Si", 0.5, 0.8333, 0.4315], ["Si", 0.5, 0.3333, 0.4315], ["Si", 0.6667, 0.6667, 0.4315], ["Si", 0.8333, 0.0, 0.4315], ["Si", 0.6667, 0.1667, 0.4315], ["Si", 0.8333, 0.5, 0.4315], ["Si", 0.0, 0.8333, 0.4315], ["Si", 0.0, 0.3333, 0.4315], ["C", 1.0, 0.5, 0.418], ["C", 0.1667, 0.8333, 0.418], ["C", 0.0, 0.0, 0.418], ["C", 0.1667, 0.3333, 0.418], ["C", 0.3333, 0.6667, 0.418], ["C", 0.3333, 0.1667, 0.418], ["C", 0.5, 0.5, 0.418], ["C", 0.6667, 0.8333, 0.418], ["C", 0.5, 1.0, 0.418], ["C", 0.6667, 0.3333, 0.418], ["C", 0.8333, 0.6667, 0.418], ["C", 0.8333, 0.1667, 0.418], ["Si", 1.0, 0.5, 0.3768], ["Si", 0.1667, 0.8333, 0.3768], ["Si", 0.0, 0.0, 0.3768], ["Si", 0.1667, 0.3333, 0.3768], ["Si", 0.3333, 0.6667, 0.3768], ["Si", 0.3333, 0.1667, 0.3768], ["Si", 0.5, 0.5, 0.3768], ["Si", 0.6667, 0.8333, 0.3768], ["Si", 0.5, 1.0, 0.3768], ["Si", 0.6667, 0.3333, 0.3768], ["Si", 0.8333, 0.6667, 0.3768], ["Si", 0.8333, 0.1667, 0.3768], ["C", 0.1667, 0.6667, 0.3631], ["C", 0.3333, 0.0, 0.3631], ["C", 0.1667, 0.1667, 0.3631], ["C", 0.3333, 0.5, 0.3631], ["C", 0.5, 0.8333, 0.3631], ["C", 0.5, 0.3333, 0.3631], ["C", 0.6667, 0.6667, 0.3631], ["C", 0.8333, 0.0, 0.3631], ["C", 0.6667, 0.1667, 0.3631], ["C", 0.8333, 0.5, 0.3631], ["C", 0.0, 0.8333, 0.3631], ["C", 0.0, 0.3333, 0.3631], ["H", 0.1667, 0.6667, 0.3398], ["H", 0.3333, 0.0, 0.3398], ["H", 0.1667, 0.1667, 0.3398], ["H", 0.3333, 0.5, 0.3398], ["H", 0.5, 0.8333, 0.3398], ["H", 0.5, 0.3333, 0.3398], ["H", 0.6667, 0.6667, 0.3398], ["H", 0.8333, 0.0, 0.3398], ["H", 0.6667, 0.1667, 0.3398], ["H", 0.8333, 0.5, 0.3398], ["H", 0.0, 0.8333, 0.3398], ["H", 0.0, 0.3333, 0.3398], ["Si", 0.9968, 0.4983, 0.0014], ["Si", 0.1537, 0.8314, 0.9983], ["Si", 0.9945, 0.9954, 0.0011], ["Si", 0.1715, 0.3411, 0.9989], ["Si", 0.3341, 0.6723, 0.9995], ["Si", 0.3365, 0.1693, 0.9956], ["Si", 0.5092, 0.5068, 0.9991], ["Si", 0.669, 0.8358, 0.0011], ["Si", 0.4978, 0.9944, 0.0023], ["Si", 0.6738, 0.3355, 0.9993], ["Si", 0.8286, 0.6674, 0.0015], ["Si", 0.837, 0.1615, 0.9967], ["C", 0.1641, 0.6673, 0.0128], ["C", 0.3294, 0.9991, 0.0117], ["C", 0.1678, 0.168, 0.0112], ["C", 0.3383, 0.5051, 0.0126], ["C", 0.5002, 0.8317, 0.0149], ["C", 0.5034, 0.334, 0.0116], ["C", 0.6666, 0.6692, 0.0151], ["C", 0.8336, 0.0019, 0.0148], ["C", 0.6685, 0.1657, 0.0117], ["C", 0.8324, 0.5009, 0.0142], ["C", 0.9956, 0.8321, 0.0156], ["C", 0.9994, 0.3323, 0.0126], ["Si", 0.1663, 0.6671, 0.0544], ["Si", 0.3318, 0.0001, 0.0538], ["Si", 0.1673, 0.1671, 0.0536], ["Si", 0.3345, 0.5012, 0.0541], ["Si", 0.5, 0.8324, 0.0553], ["Si", 0.5004, 0.333, 0.0537], ["Si", 0.6667, 0.6673, 0.0553], ["Si", 0.8336, 0.0008, 0.055], ["Si", 0.6676, 0.1667, 0.0541], ["Si", 0.8328, 0.5002, 0.0551], ["Si", 0.9993, 0.8331, 0.0555], ["Si", 0.9997, 0.3323, 0.0542], ["C", 0.1667, 0.5, 0.0683], ["C", 0.3333, 0.8333, 0.0683], ["C", 0.1667, 1.0, 0.0683], ["C", 0.3333, 0.3333, 0.0683], ["C", 0.5, 0.6667, 0.0683], ["C", 0.5, 0.1667, 0.0683], ["C", 0.6667, 0.5, 0.0683], ["C", 0.8333, 0.8333, 0.0683], ["C", 0.6667, 1.0, 0.0683], ["C", 0.8333, 0.3333, 0.0683], ["C", 0.0, 0.6667, 0.0683], ["C", 0.0, 0.1667, 0.0683], ["Si", 0.1667, 0.5, 0.1095], ["Si", 0.3333, 0.8333, 0.1095], ["Si", 0.1667, 1.0, 0.1095], ["Si", 0.3333, 0.3333, 0.1095], ["Si", 0.5, 0.6667, 0.1095], ["Si", 0.5, 0.1667, 0.1095], ["Si", 0.6667, 0.5, 0.1095], ["Si", 0.8333, 0.8333, 0.1095], ["Si", 0.6667, 1.0, 0.1095], ["Si", 0.8333, 0.3333, 0.1095], ["Si", 0.0, 0.6667, 0.1095], ["Si", 0.0, 0.1667, 0.1095], ["C", 0.1667, 0.6667, 0.1232], ["C", 0.3333, 0.0, 0.1232], ["C", 0.1667, 0.1667, 0.1232], ["C", 0.3333, 0.5, 0.1232], ["C", 0.5, 0.8333, 0.1232], ["C", 0.5, 0.3333, 0.1232], ["C", 0.6667, 0.6667, 0.1232], ["C", 0.8333, 0.0, 0.1232], ["C", 0.6667, 0.1667, 0.1232], ["C", 0.8333, 0.5, 0.1232], ["C", 0.0, 0.8333, 0.1232], ["C", 0.0, 0.3333, 0.1232], ["Si", 0.1667, 0.6667, 0.1642], ["Si", 0.3333, 0.0, 0.1642], ["Si", 0.1667, 0.1667, 0.1642], ["Si", 0.3333, 0.5, 0.1642], ["Si", 0.5, 0.8333, 0.1642], ["Si", 0.5, 0.3333, 0.1642], ["Si", 0.6667, 0.6667, 0.1642], ["Si", 0.8333, 0.0, 0.1642], ["Si", 0.6667, 0.1667, 0.1642], ["Si", 0.8333, 0.5, 0.1642], ["Si", 0.0, 0.8333, 0.1642], ["Si", 0.0, 0.3333, 0.1642], ["C", 1.0, 0.5, 0.1778], ["C", 0.1667, 0.8333, 0.1778], ["C", 0.0, 0.0, 0.1778], ["C", 0.1667, 0.3333, 0.1778], ["C", 0.3333, 0.6667, 0.1778], ["C", 0.3333, 0.1667, 0.1778], ["C", 0.5, 0.5, 0.1778], ["C", 0.6667, 0.8333, 0.1778], ["C", 0.5, 1.0, 0.1778], ["C", 0.6667, 0.3333, 0.1778], ["C", 0.8333, 0.6667, 0.1778], ["C", 0.8333, 0.1667, 0.1778], ["Si", 1.0, 0.5, 0.2189], ["Si", 0.1667, 0.8333, 0.2189], ["Si", 0.0, 0.0, 0.2189], ["Si", 0.1667, 0.3333, 0.2189], ["Si", 0.3333, 0.6667, 0.2189], ["Si", 0.3333, 0.1667, 0.2189], ["Si", 0.5, 0.5, 0.2189], ["Si", 0.6667, 0.8333, 0.2189], ["Si", 0.5, 1.0, 0.2189], ["Si", 0.6667, 0.3333, 0.2189], ["Si", 0.8333, 0.6667, 0.2189], ["Si", 0.8333, 0.1667, 0.2189], ["C", 0.1667, 0.6667, 0.2326], ["C", 0.3333, 0.0, 0.2326], ["C", 0.1667, 0.1667, 0.2326], ["C", 0.3333, 0.5, 0.2326], ["C", 0.5, 0.8333, 0.2326], ["C", 0.5, 0.3333, 0.2326], ["C", 0.6667, 0.6667, 0.2326], ["C", 0.8333, 0.0, 0.2326], ["C", 0.6667, 0.1667, 0.2326], ["C", 0.8333, 0.5, 0.2326], ["C", 0.0, 0.8333, 0.2326], ["C", 0.0, 0.3333, 0.2326], ["H", 0.1667, 0.6667, 0.2559], ["H", 0.3333, 0.0, 0.2559], ["H", 0.1667, 0.1667, 0.2559], ["H", 0.3333, 0.5, 0.2559], ["H", 0.5, 0.8333, 0.2559], ["H", 0.5, 0.3333, 0.2559], ["H", 0.6667, 0.6667, 0.2559], ["H", 0.8333, 0.0, 0.2559], ["H", 0.6667, 0.1667, 0.2559], ["H", 0.8333, 0.5, 0.2559], ["H", 0.0, 0.8333, 0.2559], ["H", 0.0, 0.3333, 0.2559], ["O", 0.1906, 0.3196, 0.6312], ["O", 0.4128, 0.6821, 0.7113], ["O", 0.6834, 0.0165, 0.8294], ["O", 0.1891, 0.6858, 0.705], ["N", 0.9056, 0.8204, 0.8542], ["B", 0.2488, 0.2515, 0.6484], ["O", 0.847, 0.6679, 0.6297], ["O", 0.8565, 0.2064, 0.6325], ["O", 0.0883, 0.0727, 0.7293], ["O", 0.2626, 0.264, 0.838], ["O", 0.5245, 0.3272, 0.9207], ["B", 0.8468, 0.7471, 0.826], ["N", 0.297, 0.1553, 0.6334], ["O", 0.0741, 0.8324, 0.7525], ["B", 0.8902, 0.7985, 0.6817], ["O", 0.0938, 0.7095, 0.8839], ["Y", 0.1493, 0.2877, 0.7153], ["B", 0.1258, 0.2349, 0.8427], ["B", 0.3779, 0.9239, 0.8933], ["O", 0.9348, 0.4461, 0.8524], ["B", 0.3289, 0.7463, 0.716], ["O", 0.5735, 0.1759, 0.7208], ["O", 0.8395, 0.0938, 0.7549], ["O", 0.1944, 0.5283, 0.9064], ["N", 0.0738, 0.3417, 0.8327], ["O", 0.4933, 0.9694, 0.9664], ["O", 0.3806, 0.8752, 0.731], ["O", 0.1897, 0.8865, 0.6317], ["B", 0.2044, 0.7141, 0.8696], ["Y", 0.5935, 0.0073, 0.7511], ["O", 0.1972, 0.5849, 0.8563], ["O", 0.8098, 0.8103, 0.8047], ["Y", 0.8591, 0.5983, 0.8747], ["B", 0.3529, 0.9085, 0.8178], ["O", 0.1857, 0.3638, 0.9637], ["Y", 0.3255, 0.3247, 0.7855], ["B", 0.9393, 0.2007, 0.7709], ["O", 0.3019, 0.3103, 0.9183], ["O", 0.2539, 0.2679, 0.6768], ["B", 0.6021, 0.4506, 0.9041], ["O", 0.3783, 0.8127, 0.8079], ["O", 0.5294, 0.531, 0.6336], ["O", 0.3398, 0.8279, 0.8694], ["B", 0.9008, 0.3711, 0.7537], ["Y", 0.8326, 0.1823, 0.8666], ["N", 0.5426, 0.5286, 0.9626], ["O", 0.9713, 0.3264, 0.6769], ["O", 0.3736, 0.1334, 0.7688], ["Y", 0.5348, 0.1304, 0.9322], ["Y", 0.2494, 0.0039, 0.7295], ["B", 0.2801, 0.5585, 0.8829], ["B", 0.265, 0.0218, 0.6479], ["B", 0.9619, 0.9636, 0.8555], ["B", 0.0375, 0.3176, 0.8017], ["O", 0.707, 0.1263, 0.9094], ["B", 0.8273, 0.1277, 0.9241], ["N", 0.0995, 0.8171, 0.9625], ["O", 0.9744, 0.4883, 0.965], ["O", 0.6481, 0.3179, 0.634], ["B", 0.8468, 0.4418, 0.9483], ["O", 0.5256, 0.9143, 0.6717], ["N", 0.3624, 0.7271, 0.6364], ["B", 0.0637, 0.4576, 0.8473], ["N", 0.334, 0.6991, 0.962], ["N", 0.8238, 0.6781, 0.963], ["O", 0.9565, 0.2351, 0.9086], ["B", 0.9648, 0.8188, 0.96], ["N", 0.0724, 0.2275, 0.7838], ["O", 0.4961, 0.0004, 0.6287], ["N", 0.0097, 0.1045, 0.8555], ["B", 0.9106, 0.362, 0.7005], ["B", 0.3867, 0.2767, 0.9353], ["B", 0.481, 0.1716, 0.7885], ["O", 0.4776, 0.5537, 0.7899], ["O", 0.6829, 0.8505, 0.9656], ["B", 0.6374, 0.1086, 0.8206], ["O", 0.8702, 0.4906, 0.9208], ["Y", 0.7176, 0.5177, 0.6632], ["N", 0.7666, 0.3785, 0.7518], ["O", 0.9618, 0.9842, 0.6307], ["N", 0.9291, 0.3363, 0.7845], ["Y", 0.5715, 0.7664, 0.8067], ["O", 0.3243, 0.0022, 0.8281], ["N", 0.3521, 0.1792, 0.9585], ["O", 0.3109, 0.0132, 0.675], ["O", 0.7819, 0.6891, 0.7425], ["O", 0.8226, 0.6058, 0.8249], ["N", 0.9987, 0.4793, 0.6349], ["Y", 0.5416, 0.6053, 0.7397], ["Y", 0.1241, 0.6629, 0.9323], ["Y", 0.1294, 0.6906, 0.6609], ["N", 0.8459, 0.1264, 0.9601], ["Y", 0.906, 0.9051, 0.7585], ["O", 0.4213, 0.0664, 0.8881], ["B", 0.4578, 0.8742, 0.6454], ["O", 0.6758, 0.5861, 0.9173], ["N", 0.9826, 0.3812, 0.7283], ["B", 0.4026, 0.8421, 0.9497], ["Y", 0.5676, 0.1444, 0.6707], ["O", 0.6625, 0.2208, 0.8407], ["N", 0.9583, 0.9548, 0.9636], ["Y", 0.3805, 0.5425, 0.9333], ["O", 0.5093, 0.2941, 0.806], ["B", 0.8163, 0.9664, 0.9536], ["B", 0.9441, 0.3391, 0.647], ["Y", 0.5335, 0.6922, 0.6688], ["Y", 0.7544, 0.3931, 0.8027], ["N", 0.9493, 0.716, 0.6853], ["B", 0.8304, 0.9046, 0.6449], ["O", 0.41, 0.5797, 0.8814], ["O", 0.6965, 0.8562, 0.6299], ["Y", 0.9433, 0.6327, 0.7305], ["O", 0.3409, 0.3867, 0.7409], ["N", 0.3708, 0.8703, 0.9216], ["O", 0.7133, 0.3458, 0.9623], ["N", 0.5785, 0.1143, 0.7924], ["N", 0.776, 0.3665, 0.6959], ["O", 0.5907, 0.5603, 0.6937], ["B", 0.6813, 0.602, 0.9492], ["O", 0.8263, 0.9853, 0.9223], ["B", 0.699, 0.3105, 0.7237], ["Y", 0.4396, 0.2177, 0.8529], ["Y", 0.0802, 0.1694, 0.9358], ["O", 0.6179, 0.8257, 0.7628], ["O", 0.6186, 0.4337, 0.8755], ["N", 0.8098, 0.8588, 0.6745]]}, "structure_after_r2scan": {"lattice_angstrom": [[9.228, 5.328, 0.0], [-9.228, 5.328, 0.0], [0.0, 0.0, 46.001]], "sites_fractional": [["Si", 0.9982, 0.4976, 0.5974], ["Si", 0.1691, 0.8457, 0.595], ["Si", 0.9937, 0.0003, 0.595], ["Si", 0.1731, 0.3342, 0.596], ["Si", 0.3379, 0.6782, 0.5988], ["Si", 0.3275, 0.168, 0.5958], ["Si", 0.5067, 0.5094, 0.5982], ["Si", 0.6725, 0.8394, 0.5937], ["Si", 0.5016, 0.0031, 0.5928], ["Si", 0.6614, 0.3315, 0.5978], ["Si", 0.8365, 0.6671, 0.5953], ["Si", 0.8388, 0.1766, 0.596], ["C", 0.1663, 0.6725, 0.5848], ["C", 0.3359, 0.0061, 0.5812], ["C", 0.1629, 0.1655, 0.5814], ["C", 0.337, 0.508, 0.5845], ["C", 0.5028, 0.8364, 0.5817], ["C", 0.4978, 0.3366, 0.5838], ["C", 0.6707, 0.6712, 0.5818], ["C", 0.834, 0.0082, 0.5813], ["C", 0.669, 0.1708, 0.5825], ["C", 0.8312, 0.4967, 0.5827], ["C", 0.0009, 0.8375, 0.5817], ["C", 0.0066, 0.3374, 0.5823], ["Si", 0.1662, 0.6672, 0.5421], ["Si", 0.3333, 0.0013, 0.5405], ["Si", 0.1656, 0.1661, 0.5408], ["Si", 0.3342, 0.502, 0.5422], ["Si", 0.5002, 0.8328, 0.5408], ["Si", 0.4997, 0.3343, 0.5419], ["Si", 0.6669, 0.6667, 0.5411], ["Si", 0.8337, 0.0021, 0.5406], ["Si", 0.6677, 0.168, 0.5411], ["Si", 0.8324, 0.4985, 0.5416], ["Si", 0.0002, 0.834, 0.5408], ["Si", 0.0013, 0.3338, 0.5413], ["C", 0.1667, 0.5, 0.5274], ["C", 0.3333, 0.8333, 0.5274], ["C", 0.1667, 1.0, 0.5274], ["C", 0.3333, 0.3333, 0.5274], ["C", 0.5, 0.6667, 0.5274], ["C", 0.5, 0.1667, 0.5274], ["C", 0.6667, 0.5, 0.5274], ["C", 0.8333, 0.8333, 0.5274], ["C", 0.6667, 1.0, 0.5274], ["C", 0.8333, 0.3333, 0.5274], ["C", 0.0, 0.6667, 0.5274], ["C", 0.0, 0.1667, 0.5274], ["Si", 0.1667, 0.5, 0.4863], ["Si", 0.3333, 0.8333, 0.4863], ["Si", 0.1667, 1.0, 0.4863], ["Si", 0.3333, 0.3333, 0.4863], ["Si", 0.5, 0.6667, 0.4863], ["Si", 0.5, 0.1667, 0.4863], ["Si", 0.6667, 0.5, 0.4863], ["Si", 0.8333, 0.8333, 0.4863], ["Si", 0.6667, 1.0, 0.4863], ["Si", 0.8333, 0.3333, 0.4863], ["Si", 0.0, 0.6667, 0.4863], ["Si", 0.0, 0.1667, 0.4863], ["C", 0.1667, 0.6667, 0.4725], ["C", 0.3333, 0.0, 0.4725], ["C", 0.1667, 0.1667, 0.4725], ["C", 0.3333, 0.5, 0.4725], ["C", 0.5, 0.8333, 0.4725], ["C", 0.5, 0.3333, 0.4725], ["C", 0.6667, 0.6667, 0.4725], ["C", 0.8333, 0.0, 0.4725], ["C", 0.6667, 0.1667, 0.4725], ["C", 0.8333, 0.5, 0.4725], ["C", 0.0, 0.8333, 0.4725], ["C", 0.0, 0.3333, 0.4725], ["Si", 0.1667, 0.6667, 0.4315], ["Si", 0.3333, 0.0, 0.4315], ["Si", 0.1667, 0.1667, 0.4315], ["Si", 0.3333, 0.5, 0.4315], ["Si", 0.5, 0.8333, 0.4315], ["Si", 0.5, 0.3333, 0.4315], ["Si", 0.6667, 0.6667, 0.4315], ["Si", 0.8333, 0.0, 0.4315], ["Si", 0.6667, 0.1667, 0.4315], ["Si", 0.8333, 0.5, 0.4315], ["Si", 0.0, 0.8333, 0.4315], ["Si", 0.0, 0.3333, 0.4315], ["C", 1.0, 0.5, 0.418], ["C", 0.1667, 0.8333, 0.418], ["C", 0.0, 0.0, 0.418], ["C", 0.1667, 0.3333, 0.418], ["C", 0.3333, 0.6667, 0.418], ["C", 0.3333, 0.1667, 0.418], ["C", 0.5, 0.5, 0.418], ["C", 0.6667, 0.8333, 0.418], ["C", 0.5, 1.0, 0.418], ["C", 0.6667, 0.3333, 0.418], ["C", 0.8333, 0.6667, 0.418], ["C", 0.8333, 0.1667, 0.418], ["Si", 1.0, 0.5, 0.3768], ["Si", 0.1667, 0.8333, 0.3768], ["Si", 0.0, 0.0, 0.3768], ["Si", 0.1667, 0.3333, 0.3768], ["Si", 0.3333, 0.6667, 0.3768], ["Si", 0.3333, 0.1667, 0.3768], ["Si", 0.5, 0.5, 0.3768], ["Si", 0.6667, 0.8333, 0.3768], ["Si", 0.5, 1.0, 0.3768], ["Si", 0.6667, 0.3333, 0.3768], ["Si", 0.8333, 0.6667, 0.3768], ["Si", 0.8333, 0.1667, 0.3768], ["C", 0.1667, 0.6667, 0.3631], ["C", 0.3333, 0.0, 0.3631], ["C", 0.1667, 0.1667, 0.3631], ["C", 0.3333, 0.5, 0.3631], ["C", 0.5, 0.8333, 0.3631], ["C", 0.5, 0.3333, 0.3631], ["C", 0.6667, 0.6667, 0.3631], ["C", 0.8333, 0.0, 0.3631], ["C", 0.6667, 0.1667, 0.3631], ["C", 0.8333, 0.5, 0.3631], ["C", 0.0, 0.8333, 0.3631], ["C", 0.0, 0.3333, 0.3631], ["H", 0.1667, 0.6667, 0.3398], ["H", 0.3333, 0.0, 0.3398], ["H", 0.1667, 0.1667, 0.3398], ["H", 0.3333, 0.5, 0.3398], ["H", 0.5, 0.8333, 0.3398], ["H", 0.5, 0.3333, 0.3398], ["H", 0.6667, 0.6667, 0.3398], ["H", 0.8333, 0.0, 0.3398], ["H", 0.6667, 0.1667, 0.3398], ["H", 0.8333, 0.5, 0.3398], ["H", 0.0, 0.8333, 0.3398], ["H", 0.0, 0.3333, 0.3398], ["Si", 0.9961, 0.4959, 0.0015], ["Si", 0.154, 0.8296, 0.9984], ["Si", 0.9949, 0.9936, 0.0009], ["Si", 0.1707, 0.3388, 0.999], ["Si", 0.3326, 0.6692, 0.9997], ["Si", 0.3364, 0.1663, 0.9959], ["Si", 0.5082, 0.5035, 0.9993], ["Si", 0.6679, 0.8332, 0.001], ["Si", 0.4965, 0.9917, 0.0021], ["Si", 0.6723, 0.3324, 0.9994], ["Si", 0.8282, 0.6647, 0.0013], ["Si", 0.8359, 0.1591, 0.9967], ["C", 0.1632, 0.6651, 0.0129], ["C", 0.3294, 0.9968, 0.0119], ["C", 0.1676, 0.1664, 0.0112], ["C", 0.3375, 0.5026, 0.0126], ["C", 0.4998, 0.8298, 0.0149], ["C", 0.5029, 0.3318, 0.0119], ["C", 0.6664, 0.6673, 0.015], ["C", 0.8332, 0.9995, 0.0147], ["C", 0.6673, 0.163, 0.0116], ["C", 0.8318, 0.4987, 0.0141], ["C", 0.9954, 0.8302, 0.0155], ["C", 0.9989, 0.3303, 0.0126], ["Si", 0.166, 0.6666, 0.0544], ["Si", 0.3316, 0.9995, 0.0539], ["Si", 0.167, 0.1665, 0.0536], ["Si", 0.3345, 0.5008, 0.0541], ["Si", 0.4999, 0.832, 0.0552], ["Si", 0.5004, 0.3326, 0.0538], ["Si", 0.6667, 0.667, 0.0552], ["Si", 0.8335, 0.0003, 0.0549], ["Si", 0.6672, 0.1661, 0.054], ["Si", 0.8326, 0.5, 0.0551], ["Si", 0.999, 0.8327, 0.0554], ["Si", 0.9994, 0.3318, 0.0542], ["C", 0.1667, 0.5, 0.0683], ["C", 0.3333, 0.8333, 0.0683], ["C", 0.1667, 1.0, 0.0683], ["C", 0.3333, 0.3333, 0.0683], ["C", 0.5, 0.6667, 0.0683], ["C", 0.5, 0.1667, 0.0683], ["C", 0.6667, 0.5, 0.0683], ["C", 0.8333, 0.8333, 0.0683], ["C", 0.6667, 1.0, 0.0683], ["C", 0.8333, 0.3333, 0.0683], ["C", 0.0, 0.6667, 0.0683], ["C", 0.0, 0.1667, 0.0683], ["Si", 0.1667, 0.5, 0.1095], ["Si", 0.3333, 0.8333, 0.1095], ["Si", 0.1667, 1.0, 0.1095], ["Si", 0.3333, 0.3333, 0.1095], ["Si", 0.5, 0.6667, 0.1095], ["Si", 0.5, 0.1667, 0.1095], ["Si", 0.6667, 0.5, 0.1095], ["Si", 0.8333, 0.8333, 0.1095], ["Si", 0.6667, 1.0, 0.1095], ["Si", 0.8333, 0.3333, 0.1095], ["Si", 0.0, 0.6667, 0.1095], ["Si", 0.0, 0.1667, 0.1095], ["C", 0.1667, 0.6667, 0.1232], ["C", 0.3333, 0.0, 0.1232], ["C", 0.1667, 0.1667, 0.1232], ["C", 0.3333, 0.5, 0.1232], ["C", 0.5, 0.8333, 0.1232], ["C", 0.5, 0.3333, 0.1232], ["C", 0.6667, 0.6667, 0.1232], ["C", 0.8333, 0.0, 0.1232], ["C", 0.6667, 0.1667, 0.1232], ["C", 0.8333, 0.5, 0.1232], ["C", 0.0, 0.8333, 0.1232], ["C", 0.0, 0.3333, 0.1232], ["Si", 0.1667, 0.6667, 0.1642], ["Si", 0.3333, 0.0, 0.1642], ["Si", 0.1667, 0.1667, 0.1642], ["Si", 0.3333, 0.5, 0.1642], ["Si", 0.5, 0.8333, 0.1642], ["Si", 0.5, 0.3333, 0.1642], ["Si", 0.6667, 0.6667, 0.1642], ["Si", 0.8333, 0.0, 0.1642], ["Si", 0.6667, 0.1667, 0.1642], ["Si", 0.8333, 0.5, 0.1642], ["Si", 0.0, 0.8333, 0.1642], ["Si", 0.0, 0.3333, 0.1642], ["C", 1.0, 0.5, 0.1778], ["C", 0.1667, 0.8333, 0.1778], ["C", 0.0, 0.0, 0.1778], ["C", 0.1667, 0.3333, 0.1778], ["C", 0.3333, 0.6667, 0.1778], ["C", 0.3333, 0.1667, 0.1778], ["C", 0.5, 0.5, 0.1778], ["C", 0.6667, 0.8333, 0.1778], ["C", 0.5, 1.0, 0.1778], ["C", 0.6667, 0.3333, 0.1778], ["C", 0.8333, 0.6667, 0.1778], ["C", 0.8333, 0.1667, 0.1778], ["Si", 1.0, 0.5, 0.2189], ["Si", 0.1667, 0.8333, 0.2189], ["Si", 0.0, 0.0, 0.2189], ["Si", 0.1667, 0.3333, 0.2189], ["Si", 0.3333, 0.6667, 0.2189], ["Si", 0.3333, 0.1667, 0.2189], ["Si", 0.5, 0.5, 0.2189], ["Si", 0.6667, 0.8333, 0.2189], ["Si", 0.5, 1.0, 0.2189], ["Si", 0.6667, 0.3333, 0.2189], ["Si", 0.8333, 0.6667, 0.2189], ["Si", 0.8333, 0.1667, 0.2189], ["C", 0.1667, 0.6667, 0.2326], ["C", 0.3333, 0.0, 0.2326], ["C", 0.1667, 0.1667, 0.2326], ["C", 0.3333, 0.5, 0.2326], ["C", 0.5, 0.8333, 0.2326], ["C", 0.5, 0.3333, 0.2326], ["C", 0.6667, 0.6667, 0.2326], ["C", 0.8333, 0.0, 0.2326], ["C", 0.6667, 0.1667, 0.2326], ["C", 0.8333, 0.5, 0.2326], ["C", 0.0, 0.8333, 0.2326], ["C", 0.0, 0.3333, 0.2326], ["H", 0.1667, 0.6667, 0.2559], ["H", 0.3333, 0.0, 0.2559], ["H", 0.1667, 0.1667, 0.2559], ["H", 0.3333, 0.5, 0.2559], ["H", 0.5, 0.8333, 0.2559], ["H", 0.5, 0.3333, 0.2559], ["H", 0.6667, 0.6667, 0.2559], ["H", 0.8333, 0.0, 0.2559], ["H", 0.6667, 0.1667, 0.2559], ["H", 0.8333, 0.5, 0.2559], ["H", 0.0, 0.8333, 0.2559], ["H", 0.0, 0.3333, 0.2559], ["O", 0.1909, 0.3158, 0.6311], ["O", 0.408, 0.6697, 0.7106], ["O", 0.6808, 0.0015, 0.8285], ["O", 0.1856, 0.6757, 0.7049], ["N", 0.8976, 0.8045, 0.8541], ["B", 0.2437, 0.2424, 0.6482], ["O", 0.848, 0.6649, 0.6299], ["O", 0.8542, 0.203, 0.6323], ["O", 0.0833, 0.0568, 0.7296], ["O", 0.2584, 0.2478, 0.8376], ["O", 0.5238, 0.319, 0.9211], ["B", 0.8405, 0.7319, 0.826], ["N", 0.2947, 0.149, 0.6334], ["O", 0.0688, 0.8171, 0.7531], ["B", 0.8907, 0.7944, 0.6819], ["O", 0.0916, 0.6981, 0.8835], ["Y", 0.1412, 0.2706, 0.7156], ["B", 0.1221, 0.2191, 0.8427], ["B", 0.3757, 0.912, 0.893], ["O", 0.9316, 0.433, 0.8518], ["B", 0.3254, 0.7346, 0.7158], ["O", 0.5723, 0.1662, 0.72], ["O", 0.8371, 0.078, 0.755], ["O", 0.1934, 0.5208, 0.9063], ["N", 0.0699, 0.3265, 0.833], ["O", 0.4899, 0.9639, 0.9663], ["O", 0.3774, 0.8621, 0.7313], ["O", 0.1866, 0.8805, 0.6316], ["B", 0.2021, 0.7013, 0.8693], ["Y", 0.5927, 0.996, 0.7502], ["O", 0.1937, 0.5712, 0.8562], ["O", 0.8049, 0.7952, 0.8044], ["Y", 0.8571, 0.5844, 0.8743], ["B", 0.347, 0.892, 0.8177], ["O", 0.1849, 0.3602, 0.9637], ["Y", 0.3223, 0.3098, 0.7851], ["B", 0.9367, 0.1848, 0.7711], ["O", 0.303, 0.3059, 0.9191], ["O", 0.242, 0.2523, 0.6768], ["B", 0.6003, 0.4408, 0.9042], ["O", 0.3717, 0.7957, 0.8079], ["O", 0.529, 0.5274, 0.6334], ["O", 0.3382, 0.8143, 0.8694], ["B", 0.8956, 0.3547, 0.7539], ["Y", 0.8276, 0.1668, 0.8663], ["N", 0.5416, 0.5224, 0.9625], ["O", 0.9713, 0.3238, 0.6765], ["O", 0.3704, 0.1188, 0.7681], ["Y", 0.5326, 0.121, 0.9317], ["Y", 0.2434, 0.9872, 0.7293], ["B", 0.2778, 0.5468, 0.8828], ["B", 0.2631, 0.0155, 0.6478], ["B", 0.9565, 0.9486, 0.8553], ["B", 0.0328, 0.3016, 0.8021], ["O", 0.7049, 0.1172, 0.9088], ["B", 0.8261, 0.1212, 0.9238], ["N", 0.0971, 0.812, 0.9626], ["O", 0.973, 0.4838, 0.9651], ["O", 0.6457, 0.313, 0.6338], ["B", 0.8448, 0.4364, 0.9486], ["O", 0.5243, 0.9078, 0.6718], ["N", 0.3616, 0.7217, 0.6362], ["B", 0.0606, 0.4438, 0.8472], ["N", 0.3317, 0.6927, 0.9621], ["N", 0.8224, 0.6743, 0.9624], ["O", 0.955, 0.2283, 0.908], ["B", 0.9639, 0.8154, 0.9597], ["N", 0.0681, 0.2112, 0.7845], ["O", 0.4942, 0.9949, 0.6288], ["N", 0.0063, 0.0902, 0.8559], ["B", 0.9084, 0.3534, 0.7004], ["B", 0.388, 0.2718, 0.9361], ["B", 0.4773, 0.1561, 0.7879], ["O", 0.4728, 0.5387, 0.7894], ["O", 0.6816, 0.847, 0.9655], ["B", 0.6333, 0.0926, 0.8198], ["O", 0.8681, 0.4828, 0.9208], ["Y", 0.7163, 0.5124, 0.6628], ["N", 0.7622, 0.3629, 0.7522], ["O", 0.9597, 0.9808, 0.6307], ["N", 0.9245, 0.32, 0.7847], ["Y", 0.5678, 0.7524, 0.806], ["O", 0.3206, 0.9877, 0.8275], ["N", 0.3528, 0.1724, 0.9588], ["O", 0.3081, 0.005, 0.6749], ["O", 0.7756, 0.673, 0.7424], ["O", 0.8168, 0.591, 0.8249], ["N", 0.9968, 0.476, 0.6347], ["Y", 0.5349, 0.5902, 0.7393], ["Y", 0.1218, 0.6553, 0.9323], ["Y", 0.1263, 0.6846, 0.6609], ["N", 0.8453, 0.1227, 0.9598], ["Y", 0.9011, 0.889, 0.7586], ["O", 0.4162, 0.0539, 0.8877], ["B", 0.4565, 0.8678, 0.6454], ["O", 0.6717, 0.5774, 0.9169], ["N", 0.9768, 0.365, 0.7284], ["B", 0.4012, 0.8349, 0.9498], ["Y", 0.5649, 0.1381, 0.6701], ["O", 0.6581, 0.2043, 0.8402], ["N", 0.9574, 0.9511, 0.9634], ["Y", 0.3812, 0.5386, 0.9332], ["O", 0.5057, 0.2788, 0.8055], ["B", 0.8163, 0.9624, 0.9537], ["B", 0.9427, 0.3359, 0.6468], ["Y", 0.5323, 0.6859, 0.6685], ["Y", 0.7508, 0.3789, 0.8029], ["N", 0.9499, 0.7123, 0.6862], ["B", 0.8283, 0.9006, 0.6446], ["O", 0.4077, 0.5676, 0.8815], ["O", 0.6947, 0.8539, 0.6298], ["Y", 0.9391, 0.6193, 0.7308], ["O", 0.3343, 0.3709, 0.7406], ["N", 0.37, 0.8589, 0.9212], ["O", 0.7125, 0.3408, 0.9625], ["N", 0.5741, 0.0984, 0.7918], ["N", 0.7757, 0.3614, 0.6962], ["O", 0.5856, 0.5497, 0.6931], ["B", 0.6798, 0.5958, 0.949], ["O", 0.8265, 0.9804, 0.9223], ["B", 0.6965, 0.301, 0.7237], ["Y", 0.4375, 0.2051, 0.8525], ["Y", 0.0802, 0.168, 0.9356], ["O", 0.6119, 0.811, 0.7621], ["O", 0.6162, 0.4204, 0.8756], ["N", 0.8081, 0.8514, 0.6739]]}, "definitions": "The barrier for holes is the channel's valence edge less the insulator's, and that for electrons is the insulator's conduction edge less the channel's. By our own rule, the glass's valence edge passes over one filled level for every 20 anions, which in oxides usually puts it 0.2 to 0.7 eV under the highest, and with nitrogen can put it further. Its conduction edge passes over up to as many empty levels that are spread over fewer than ten atoms.", "run_times": ["r²SCAN and HSE06 on the channel's crystal (8 atoms): 8 s on 16 vCPUs (Intel Xeon).", "melt, quench and vibrations of the glass with PET-MAD, 6 runs (120 atoms): 2,911 to 3,081 s each on 4 vCPUs (AMD EPYC).", "r²SCAN relaxation of the glass in the DFT code, 6 runs (120 atoms): 282 to 682 s each on 16 vCPUs (Intel Xeon).", "levels of the glass in the DFT code, once with HSE06 and twice with dielectric-dependent PBE0, 6 runs (120 atoms): 299 to 639 s each on 16 vCPUs (Intel Xeon).", "melt and quench of the insulator on the channel with PET-MAD, 10 runs (294 atoms): 833 to 1,771 s each on 16 vCPUs (AMD EPYC, Intel Xeon).", "r²SCAN relaxation of the stack in the DFT code, 10 runs (390 atoms): 203 to 531 s each on 16 vCPUs (Intel Xeon)."]}